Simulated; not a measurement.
{"formula": "FeSe2", "space_group": "Pnnm", "property": "magnetic order and moments", "units": {"net spin moment": "μB per formula unit", "spin moment of Fe": "μB"}, "notes": ["An atom's calculated moment is the spin within a sphere whose radius is about 0.4 of its shortest bond. That isn't what is measured: in an ionic crystal it leaves out part of the ion's spin, a tenth in one test. So no difference from a measured moment is worked out.", "The measured volume is a single paper's, mostly at room temperature, and other papers' can differ from it by 1 or 2%.", "A ground state's magnetic order is among collinear orders.", "A ground state's net spin moment is of the spins alone.", "A ground state's spin moment of Fe is of the spin within an atomic sphere.", "A hybrid's magnetic order is among a few collinear orders from r²SCAN's search.", "The starting structure is a measured one from the Crystallography Open Database, with 6 atoms in the primitive cell.", "The ground states with a U are in PBE+U (U = 3.5 eV on Fe).", "Each ground state has the lowest of a few collinear magnetic orders, which needn't be the real crystal's.", "A method without structure_from relaxed the crystal itself. Its time sums all of its runs on this crystal, with any search of magnetic orders. A method with structure_from starts from that ground state, whose runs its time leaves out, and so does one with relaxed_again_from, which then relaxes the crystal by its own method. Runs on elements and free atoms, which many crystals share, are mostly left out too. Machines differ, so like runs' times can differ severalfold. K-points are counted before symmetry."], "calculated": {"the local density approximation": [{"method": "LDA", "program": "our DFT code", "values": {"magnetic order": "none", "net spin moment": 0.0, "spin moment of Fe": 0.0}, "volume_above_measured_percent": -6.2, "vCPU_hours": 0.66, "longest_run": "Our DFT code, LDA single point (12 atoms, 189 k-points, spin-polarised, light settings): 3.0 min on 4 vCPUs (Intel Xeon)"}], "GGAs": [{"method": "AM05", "program": "VASP 6.6.1", "values": {"magnetic order": "none", "net spin moment": 0.0, "spin moment of Fe": 0.0}, "volume_above_measured_percent": -4.2}, {"method": "BLYP", "program": "our DFT code", "values": {"magnetic order": "none", "net spin moment": 0.0, "spin moment of Fe": 0.0}, "volume_above_measured_percent": 8.4, "vCPU_hours": 2.7, "longest_run": "Our DFT code, BLYP single point, with its SCF unconverged (12 atoms, 189 k-points, spin-polarised, light settings): 8.9 min on 4 vCPUs (Intel Xeon)"}, {"method": "PBE", "program": "our DFT code", "values": {"magnetic order": "none", "net spin moment": 0.0, "spin moment of Fe": 0.0}, "volume_above_measured_percent": 0.8, "vCPU_hours": 0.13, "longest_run": "Our DFT code, PBE single point (12 atoms, 150 k-points, spin-polarised, light settings): 13 s on 4 vCPUs (AMD EPYC)"}, {"method": "PBEsol", "program": "our DFT code", "values": {"magnetic order": "none", "net spin moment": 0.0, "spin moment of Fe": 0.0}, "volume_above_measured_percent": -3.9, "vCPU_hours": 0.15, "longest_run": "Our DFT code, PBEsol single point (12 atoms, 189 k-points, spin-polarised, light settings): 16 s on 4 vCPUs (AMD EPYC)"}, {"method": "revPBE", "program": "our DFT code", "values": {"magnetic order": "none", "net spin moment": 0.0, "spin moment of Fe": 0.0}, "volume_above_measured_percent": 2.6, "vCPU_hours": 2.2, "longest_run": "Our DFT code, revPBE single point (6 atoms, 280 k-points, spin-polarised, light settings): 5.7 min on 4 vCPUs (Intel Xeon)"}, {"method": "RPBE", "program": "our DFT code", "values": {"magnetic order": "none", "net spin moment": 0.0, "spin moment of Fe": 0.0}, "volume_above_measured_percent": 3.3, "vCPU_hours": 2.5, "longest_run": "Our DFT code, RPBE single point (6 atoms, 280 k-points, spin-polarised, light settings): 5.7 min on 4 vCPUs (Intel Xeon)"}], "GGAs with dispersion forces": [{"method": "BEEF-vdW", "program": "VASP 6.6.1", "values": {"magnetic order": "none", "net spin moment": 0.0, "spin moment of Fe": 0.0}, "volume_above_measured_percent": 3.1}, {"method": "optB86b-vdW", "program": "VASP 6.6.1", "values": {"magnetic order": "none", "net spin moment": 0.0, "spin moment of Fe": 0.0}, "volume_above_measured_percent": -0.5}, {"method": "optB88-vdW", "program": "VASP 6.6.1", "values": {"magnetic order": "none", "net spin moment": 0.0, "spin moment of Fe": 0.0}, "volume_above_measured_percent": 2.1}, {"method": "PBE+D3", "program": "our DFT code", "values": {"magnetic order": "none", "net spin moment": 0.0, "spin moment of Fe": 0.0}, "volume_above_measured_percent": -2.6, "vCPU_hours": 0.73, "longest_run": "Our DFT code, PBE+D3 single point (12 atoms, 189 k-points, spin-polarised, light settings): 2.4 min on 4 vCPUs (Intel Xeon)"}, {"method": "rev-vdW-DF2", "program": "VASP 6.6.1", "values": {"magnetic order": "none", "net spin moment": 0.0, "spin moment of Fe": 0.0}, "volume_above_measured_percent": -0.4}, {"method": "revPBE+D3", "program": "our DFT code", "values": {"magnetic order": "none", "net spin moment": 0.0, "spin moment of Fe": 0.0}, "volume_above_measured_percent": -4.0, "vCPU_hours": 0.79, "longest_run": "Our DFT code, revPBE+D3 single point (12 atoms, 189 k-points, spin-polarised, light settings): 2.6 min on 4 vCPUs (Intel Xeon)"}, {"method": "rVV10", "program": "VASP 6.6.1", "values": {"magnetic order": "none", "net spin moment": 0.0, "spin moment of Fe": 0.0}, "volume_above_measured_percent": 5.3}, {"method": "vdW-DF-cx", "program": "VASP 6.6.1", "values": {"magnetic order": "none", "net spin moment": 0.0, "spin moment of Fe": 0.0}, "volume_above_measured_percent": -2.2}, {"method": "vdW-DF2", "program": "VASP 6.6.1", "values": {"magnetic order": "none", "net spin moment": 0.0, "spin moment of Fe": 0.0}, "volume_above_measured_percent": 13.7}, {"method": "vdW-DF3-opt2", "program": "VASP 6.6.1", "values": {"magnetic order": "none", "net spin moment": 0.0, "spin moment of Fe": 0.0}, "volume_above_measured_percent": -0.8}], "meta-GGAs": [{"method": "LAK", "program": "VASP 6.6.1", "qualified_as": {"net spin moment": "in its own antiferromagnetic order"}, "notes": ["The ground state's runs didn't search the filling of the open d or f shell, so a state of lower energy, perhaps with a gap, may have been missed."], "values": {"magnetic order": "antiferromagnetic", "net spin moment": 0.0, "spin moment of Fe": 3.45}, "volume_above_measured_percent": 30.2}, {"method": "MS2", "program": "VASP 6.6.1", "values": {"magnetic order": "none", "net spin moment": 0.0, "spin moment of Fe": 0.0}, "volume_above_measured_percent": -0.7}, {"method": "OFR2", "program": "VASP 6.6.1", "values": {"magnetic order": "none", "net spin moment": 0.0, "spin moment of Fe": 0.0}, "volume_above_measured_percent": -2.2}, {"method": "revTPSS", "program": "VASP 6.6.1", "values": {"magnetic order": "none", "net spin moment": 0.0, "spin moment of Fe": 0.0}, "volume_above_measured_percent": -2.3}, {"method": "r²SCAN", "program": "our DFT code", "values": {"magnetic order": "none", "net spin moment": 0.0, "spin moment of Fe": 0.0}, "volume_above_measured_percent": -0.4, "vCPU_hours": 0.32, "longest_run": "Our DFT code, r²SCAN relaxation (6 atoms, 320 k-points, spin-polarised, 7 steps): 21 s on 16 vCPUs (AMD EPYC)"}, {"method": "r²SCAN", "program": "VASP 6.6.1", "values": {"magnetic order": "none", "net spin moment": 0.0, "spin moment of Fe": 0.0}, "volume_above_measured_percent": -0.5}, {"method": "r²SCAN+D3", "program": "our DFT code", "values": {"magnetic order": "none", "net spin moment": 0.0, "spin moment of Fe": 0.0}, "volume_above_measured_percent": -1.9, "vCPU_hours": 1.6, "longest_run": "Our DFT code, r²SCAN+D3 relaxation (6 atoms, 350 k-points, spin-polarised, 22 steps): 2.7 min on 16 vCPUs (AMD EPYC)"}, {"method": "r²SCAN+D4", "program": "our DFT code", "values": {"magnetic order": "none", "net spin moment": 0.0, "spin moment of Fe": 0.0}, "volume_above_measured_percent": -1.5, "vCPU_hours": 1.2, "longest_run": "Our DFT code, r²SCAN+D4 single point (6 atoms, 90 k-points, spin-polarised): 2.3 min on 4 vCPUs (Intel Xeon)"}, {"method": "r²SCAN+rVV10", "program": "our DFT code", "values": {"magnetic order": "none", "net spin moment": 0.0, "spin moment of Fe": 0.0}, "volume_above_measured_percent": -1.5, "vCPU_hours": 0.3, "longest_run": "Our DFT code, r²SCAN+rVV10 relaxation (6 atoms, 350 k-points, spin-polarised, 6 steps): 17 s on 16 vCPUs (AMD EPYC)"}], "functionals with a Hubbard U": [{"method": "PBE+U", "program": "our DFT code", "qualified_as": {"net spin moment": "in its own antiferromagnetic order"}, "values": {"magnetic order": "antiferromagnetic", "net spin moment": 0.0, "spin moment of Fe": 3.43}, "volume_above_measured_percent": 30.5, "vCPU_hours": 4.5, "longest_run": "Our DFT code, PBE+U relaxation (6 atoms, 400 k-points, spin-polarised, 9 steps): 5.0 min on 16 vCPUs (AMD EPYC)"}], "hybrid functionals": [{"method": "B3LYP", "program": "our DFT code", "values": {"magnetic order": "none", "net spin moment": 0.0, "spin moment of Fe": 0.0}, "volume_above_measured_percent": 7.0, "vCPU_hours": 1.4, "longest_run": "Our DFT code, B3LYP single point (6 atoms, 72 k-points, spin-polarised): 2.0 min on 16 vCPUs (Intel Xeon)"}, {"method": "HSE06", "program": "our DFT code", "values": {"magnetic order": "none", "net spin moment": 0.0, "spin moment of Fe": 0.0}, "volume_above_measured_percent": 0.1, "vCPU_hours": 1.5, "longest_run": "Our DFT code, HSE06 single point (6 atoms, 72 k-points, spin-polarised): 1.9 min on 16 vCPUs (AMD EPYC)"}, {"method": "HSE06+D3", "program": "our DFT code", "values": {"magnetic order": "none", "net spin moment": 0.0, "spin moment of Fe": 0.0}, "volume_above_measured_percent": -4.2, "vCPU_hours": 3.1, "longest_run": "Our DFT code, HSE06+D3 single point (6 atoms, 72 k-points, spin-polarised): 1.7 min on 16 vCPUs (Intel Xeon)"}, {"method": "HSEsol", "program": "our DFT code", "values": {"magnetic order": "none", "net spin moment": 0.0, "spin moment of Fe": 0.0}, "volume_above_measured_percent": -3.7, "vCPU_hours": 2.4, "longest_run": "Our DFT code, HSEsol single point with band energies (6 atoms, 192 k-points, bands at 6 k-points): 2.7 min on 16 vCPUs (Intel Xeon)"}, {"method": "PBE0", "program": "our DFT code", "values": {"magnetic order": "none", "net spin moment": 0.0, "spin moment of Fe": 0.0}, "volume_above_measured_percent": 0.2, "vCPU_hours": 1.3, "longest_run": "Our DFT code, PBE0 single point (6 atoms, 72 k-points, spin-polarised): 65 s on 16 vCPUs (AMD EPYC)"}, {"method": "r²SCAN0", "program": "our DFT code", "values": {"magnetic order": "none", "net spin moment": 0.0, "spin moment of Fe": 0.0}, "volume_above_measured_percent": 1.9, "vCPU_hours": 1.4, "longest_run": "Our DFT code, r²SCAN0 single point (6 atoms, 72 k-points, spin-polarised): 75 s on 16 vCPUs (AMD EPYC)"}, {"method": "r²SCANh", "program": "our DFT code", "values": {"magnetic order": "none", "net spin moment": 0.0, "spin moment of Fe": 0.0}, "volume_above_measured_percent": -0.3, "vCPU_hours": 1.5, "longest_run": "Our DFT code, r²SCANh single point (6 atoms, 72 k-points, spin-polarised): 2.2 min on 16 vCPUs (AMD EPYC)"}]}, "without_a_value": [{"methods": ["SCAN in VASP"], "why": "Our set-up doesn't run it."}]}